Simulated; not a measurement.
{"formula": "K3YPu2O9", "space_group": "P-3m1", "property": "magnetic ground state among collinear orders", "method": {"name": "r²SCAN", "program": "dft", "known_error": "On compounds of Ce, Yb and the actinides in our tests, it told rightly whether a magnet has a net moment or is an antiferromagnet in 29 of 41, and gave moments to 30 of 43 that have no magnetic order."}, "notes": ["The moments are spins alone, and a site's is that within a sphere whose radius is about 0.4 of its atom's shortest bond.", "A label such as O2 counts that element's sites, in the structure's order.", "The values with spin–orbit coupling rest on a further run, with no atom moved and the spins started along c. All the others leave it out. A small change in an actinide's spin doesn't show that the coupling matters little.", "A partly filled 5f shell has several states in r²SCAN, and a calculation can end in one that is up to 0.1 eV per atom above the lowest, with another gap and another ranking of the magnetic orders.", "The moments on plutonium are the spins alone, without the orbital moment, which opposes the spin and is usually as large or larger. The real moments on plutonium, and their order, may be quite different, or they may vanish.", "The fillings of the 5f orbitals in these states weren't compared, so some of the difference between them may not be a coupling of the spins.", "r²SCAN puts the filled 5f levels of plutonium too high and the empty ones too low, so the real gap may be much wider than r²SCAN's, as it was by 1.5 to 2 eV in our tests of three dioxides.", "With spin–orbit coupling a gap in r²SCAN is usually too narrow, so it needn't be nearer the real one than the gap without."], "caution": "Some of these results are doubtful; see the notes after them.", "structure": {"cell": {"a": 6.024, "c": 7.38}, "sites": [["K", "1a", 0, 0, 0], ["K", "2d", "1/3", "2/3", 0.337], ["Y", "1b", 0, 0, 0.5], ["Pu", "2d", "1/3", "2/3", 0.8319], ["O", "3e", 0.5, 0, 0], ["O", "6i", 0.1749, 0.8251, 0.6776]], "relaxed_in": "r²SCAN", "starting_structure": "a calculated one from the Alexandria database"}, "values": {"magnetic_order": "ferrimagnetic", "kind_of_order_is_decided_in_this_method": true, "net_moment_μB_per_formula_unit": 2.0, "magnetisation_T": 0.1, "site_moments_μB": {"Pu": [2.71, -1.09], "O2": [0.06, -0.06]}, "with_spin_orbit": {"sizes_of_spin_moments_μB": {"Pu": {"from": 0.99, "to": 2.51}}, "net_spin_moment_μB_per_formula_unit": 1.87}, "without_it_on_the_same_k_points": {"sizes_of_spin_moments_μB": {"Pu": {"from": 1.09, "to": 2.71}}, "net_spin_moment_μB_per_formula_unit": 2.0}, "list_of_orders_from_another_structure_or_filling": [{"order": "spins opposed in 1/3 of the Pu–Pu pairs at 4.24 Å and 5/9 at 6.01 Å", "energy_meV_per_magnetic_atom": -81}, {"order": "spins opposed in 1/3 of the Pu–Pu pairs at 4.24 Å and 2/3 at 6.01 Å", "energy_meV_per_magnetic_atom": -80}, {"order": "parallel spins", "energy_meV_per_magnetic_atom": 0}, {"order": "spins opposed in none of the Pu–Pu pairs at 4.24 Å and 1/3 at 6.01 Å", "energy_meV_per_magnetic_atom": 3.6}, {"order": "spins opposed in all of the Pu–Pu pairs at 4.24 Å and none at 6.01 Å", "energy_meV_per_magnetic_atom": 90}]}, "ground_state": {"method": "r²SCAN", "program": "dft", "energy_above_hull_meV_per_atom": 44}, "notes_on_the_results": {"notes": ["By their coarse meshes of k-points, the list's energies can be several meV off.", "The runs in the list of orders had another structure, spin state or filling of the orbitals than the ground state, so their energies don't measure the coupling of its spins.", "Spins are opposed in all of the Pu–Pu pairs at 4.27 Å and in all at 6.01 Å. The pairs that O bridges at over 140° are Pu–O–Pu at 4.27 Å (180°), all opposed.", "This is the lowest state found from 14 collinear starts. The list's distances and energies, per Pu, are from rougher runs with fewer k-points, on the structure to which parallel spins first relaxed. The order that ends lowest has all at 4.24 Å and 1/3 at 6.01 Å opposed. With the two compared states relaxed and with the full k-points, this state lies 49 meV per Pu below parallel spins. The list leaves out further states, from +18.5 up. In the list, the states at 0, +3.6 and +90 are metals.", "Parallel spins gain 78 meV per Pu on leaving the crystal's symmetry, under which the electrons share a degenerate level's orbitals equally. That comes from filling some of those orbitals rather than others, together with the distortion, and mostly from the filling if the atoms hardly move. The comparison of the orders allows for it.", "Spin–orbit coupling, which the search of orders leaves out, splits an f shell's levels by itself, so the real crystal may gain nothing by distorting.", "In its magnetic order, a distortion shifts atoms by up to 0.10 Å, which is averaged out in the structure that is given. Before that averaging, half of Pu has 6 O (3 at 1.98 and 3 at 2.03 Å) and half has 6 O (3 at 2.03 and 3 at 2.24 Å)."]}}